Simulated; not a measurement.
{"formula": "Ti3Fe2Ga", "space_group": "P4/mmm", "property": "Bader charges", "method": {"name": "r²SCAN, with Bader's analysis of the density", "program": "our DFT code", "known_error": "In our tests on over 100 crystals, our DFT code's and VASP's mean charges of an element differed by 0.01 e in the median, and by about 0.3 e at most, in perchlorates, where our DFT code's match a calculation with all the electrons."}, "notes": ["Sites are numbered by element in the order of the structure's list, and are given only where an element's atoms differ by 0.05 e or more.", "A Bader charge is not an oxidation state: in a salt it's usually smaller, and in an alloy it also counts how the atoms share the space.", "Our own script averages the atoms' charges, and gives any maximum of the density on a bond between two like atoms of a non-metal or metalloid to those atoms.", "Electrons between the atoms, as in an electride, count as an atom's unless the density has a maximum there.", "The remaining notes are on the crystal's structure and ground state.", "r²SCAN puts the magnetic metals Cr, Fe and Co too low in energy beside many of their compounds, so one that has been made can seem unstable, most of all where that element is among its competing phases.", "r²SCAN can give a metal moments that are too large, or that the real one lacks, and can choose the wrong order."], "caution": "The crystal's structure or ground state is in some doubt; see the notes after the results.", "structure": {"cell": {"a": 3.062, "c": 9.076}, "sites": [["Ti", "1a", 0, 0, 0], ["Ti", "2g", 0, 0, 0.3174], ["Fe", "2h", 0.5, 0.5, 0.1686], ["Ga", "1d", 0.5, 0.5, 0.5]], "relaxed_in": "r²SCAN", "starting_structure": "a calculated one from the Alexandria database"}, "values": {"mean_charges_e": {"Ti": 1.19, "Fe": -1.24, "Ga": -1.08}, "charges_of_unlike_sites_e": {"Ti1": 1.23, "Ti2": 1.17}, "mean_basin_volumes_Å3": {"Ti": 10.6, "Fe": 17.1, "Ga": 19.1}}, "ground_state": {"method": "r²SCAN", "program": "our DFT code", "energy_above_hull_meV_per_atom": 24, "magnetic_order": "antiferromagnetic", "kind_of_order_is_decided_in_this_method": false}, "notes_on_the_results": {"notes": ["The remaining notes are on the crystal's structure and ground state.", "The magnetic order is undecided, since the lowest states are too close to rank with confidence."]}, "run_times": {"this_property": ["Our DFT code, r²SCAN single point with Bader charges (12 atoms, 512 k-points, spin-polarised): 33 s on 16 vCPUs (AMD EPYC)."]}}